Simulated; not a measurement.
{"formula": "YbThSi2O7", "space_group": "C2", "property": "relaxed structure and formation energy", "method": {"name": "r²SCAN", "program": "our DFT code", "known_error": "On oxides and halides in our tests, it missed measured formation enthalpies by 0.07 eV per atom and volumes by 1% on average. Its competing phases and elements may have used any of our builds. Put on one zero, their energies agreed within 0.13 meV per atom in nine of ten, but about one magnetic run in fifty ended in another state."}, "notes": ["A learned potential took the relaxation's first steps, and DFT finished it. No distortion of lower symmetry was looked for, except any that an order of spins or orbitals brings, so the crystal may be unstable against one.", "The hull is built from a list of measured and predicted phases of these elements, in the same method. Most of those were relaxed by a learned potential and then loosely by DFT, which in a few left the potential's cell as it was.", "In our tests the cohesive energies of Th to Cm missed by up to 1 eV per atom.", "A label such as O1 counts that element's sites, in the structure's order.", "The formation energy is relative to fcc Yb, fcc Th, diamond Si and O₂ molecules.", "Our list of phases has no other structure of this formula, so none was compared.", "r²SCAN binds trivalent Yb too weakly, by about 0.6 eV for each Yb atom beyond its usual error, and divalent YbCl₂ by 0.4, in our tests against measurement.", "Thorium has no stable isotope, so this crystal is radioactive.", "With spin–orbit coupling a gap in r²SCAN is usually too narrow, so it needn't be nearer the real one than the gap without."], "caution": "Some of these results are doubtful; see the notes after them.", "structure": {"cell": {"a": 7.041, "b": 9.212, "c": 4.797, "beta": 101.31}, "sites": [["Yb", "2a", 0, 0, 0], ["Th", "2a", 0, 0.6099, 0], ["Si", "4c", 0.2146, 0.3031, 0.4162], ["O", "2b", 0, 0.3063, 0.5], ["O", "4c", 0.1275, 0.8014, 0.2875], ["O", "4c", 0.2325, 0.4482, 0.2281], ["O", "4c", 0.2381, 0.1578, 0.2312]], "relaxed_in": "r²SCAN", "before_relaxation": {"source": "a calculated one from the Alexandria database", "space_group": "C2", "cell": {"a": 7.051, "b": 9.225, "c": 4.817, "beta": 101.51}, "sites": [["Yb", "2a", 0, 0, 0], ["Th", "2a", 0, 0.6128, 0], ["Si", "4c", 0.2153, 0.3051, 0.4144], ["O", "2b", 0, 0.3079, 0.5], ["O", "4c", 0.1259, 0.8042, 0.2857], ["O", "4c", 0.2323, 0.4514, 0.2246], ["O", "4c", 0.238, 0.1584, 0.2286]]}}, "values": {"formation_energy_eV_per_atom": -3.389, "energy_above_hull_meV_per_atom": 49, "cohesive_energy_eV_per_atom": 6.77, "band_gap_eV": 0.18, "gap_is_direct": true, "least_direct_gap_eV": 0.18, "density_g_per_cm3": 6.24, "volume_Å3_per_atom": 13.87, "magnetic_order": "none", "formation_energy_with_spin_orbit_eV_per_atom": -3.383, "band_gap_with_spin_orbit_eV": 0.0, "states_at_fermi_level_with_spin_orbit_per_eV_per_atom": null, "dimensions_of_bonding": 3, "is_polar": true, "nearest_neighbours_Å": {"Si–O": 1.62, "Th–O": 2.31, "Yb–O": 2.33}, "neighbours": {"Yb": "6 O (2 at 2.33, 2 at 2.36 and 2 at 2.40 Å)", "Th": "6 O (2 at 2.31, 2 at 2.32 and 2 at 2.37 Å)", "Si": "4 O (1 at 1.62, 2 at 1.63 and 1 at 1.64 Å) [SiO₄ tetrahedron]", "O1": "2 Si at 1.64 Å (178° apart)", "O2, O3 and O4": "1 Si at 1.62 to 1.63 Å, 1 Th at 2.31 to 2.37 Å and 1 Yb at 2.33 to 2.40 Å"}, "shortest_distances_of_other_pairs_Å": {"Si–Si": 3.28, "Th–Si": 3.57, "Yb–Si": 3.59, "Yb–Th": 3.59}, "lowest_mixture_of_other_formulas": [{"formula": "ThSiO4", "space_group": "I4_1/amd", "share_of_atoms": 0.545, "formation_energy_eV_per_atom": -3.627, "structure_is_from": "the Materials Project"}, {"formula": "Yb3SiO6", "space_group": "Cmc2_1", "share_of_atoms": 0.303, "formation_energy_eV_per_atom": -3.458, "structure_is_by_analogy": true}, {"formula": "SiO2", "space_group": "P3_221", "share_of_atoms": 0.136, "formation_energy_eV_per_atom": -3.021, "structure_is_from": "the Materials Project"}, {"formula": "Si", "share_of_atoms": 0.015}], "energy_above_that_mixture_meV_per_atom": 49}, "notes_on_the_results": {"notes": ["The values with spin–orbit coupling rest on a further run, with no atom moved. All the others leave it out. In our tests on ThN and ThTe, the coupling raised the formation energy by 0.01 eV per atom in our DFT code, but by 0.06 and 0.03 in VASP. The states vary steeply with energy near the Fermi level, so their average can be far from the density at that level itself.", "With a gap as narrow as this crystal's, r²SCAN can put the wrong valley lowest, as it does in Ge.", "Through its 6 O, Yb shares edges with 3 Th, and corners with 6 Si. Through its 6 O, Th shares edges with 3 Yb, and corners with 6 Si. Through its 4 O, Si shares corners with 3 Yb, 3 Th and 1 Si (Si–O–Si 178°).", "No moments survive from a start with parallel spins.", "The band gap is direct, at Γ. r²SCAN puts ytterbium's filled 4f states too high, so the real gap may be much wider than r²SCAN's.", "With spin–orbit coupling any gap is at most 0.03 eV."]}, "run_times": {"relaxation_and_ground_state": ["The learned potential PET-MAD, first guess at the structure, which DFT may not use (11 atoms): 12 s on 4 vCPUs (Intel Xeon).", "Our DFT code, r²SCAN single point, 5 runs (11 atoms): from 14 s (96 k-points, light settings) to 40 s (288 k-points) on 4 vCPUs (Intel Xeon), summing to 2.0 min.", "Our DFT code, r²SCAN relaxation (11 atoms, 120 k-points, 7 steps): 15 s on 16 vCPUs (Intel Xeon).", "Our DFT code, r²SCAN single point with band energies (11 atoms, 160 k-points, bands at 222 k-points): 11 s on 16 vCPUs (Intel Xeon).", "Our DFT code, r²SCAN single point with band energies (11 atoms, 160 k-points, bands at 5 k-points): 25 s on 4 vCPUs (Intel Xeon).", "Our DFT code, r²SCAN+SOC single point with band energies (11 atoms, 96 k-points, bands at 12 k-points): 16 s on 16 vCPUs (Intel Xeon).", "Our DFT code, r²SCAN+SOC single point with density of states (11 atoms, 128 k-points, 1,024-point k-mesh for the density of states): 3.6 min on 16 vCPUs (Intel Xeon).", "Together these used 79 vCPU-minutes."]}}